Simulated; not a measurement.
{"formula": "BaSn3O4", "space_group": "P-62c", "property": "infrared spectrum", "method": {"name": "r²SCAN, from the harmonic vibrations at Γ and the Born charges", "program": "dft", "known_error": "In our tests of r²SCAN on 200 measured infrared and Raman lines of 41 crystals, half of the frequencies were within 1.6% and nine in ten within 7%, soft ones worst, but no intensity was compared with a measurement."}, "notes": ["By symmetry, the optical modes are 3A1′ + 5E″, seen in Raman spectra alone; 4A2″, seen in infrared spectra alone; 10E′, seen in both Raman and infrared spectra; and 4A1″ + 4A2′, seen in neither.", "Only a few kinds of bond are examined in naming a mode's motion, so it may also stretch others.", "The lines are at their harmonic, transverse frequencies. Stability away from Γ wasn't calculated. Intensities are areas, averaged over directions and for a mole of the formula as it's written. A relative one has the largest as 100, and is null where symmetry forbids the line. Brackets give the direction of the field that is absorbed. Only the main shares of the kinetic energy are given.", "The values leave out spin–orbit coupling.", "The remaining notes are on the crystal's structure and ground state.", "The gap in r²SCAN is typically 20 to 30% too narrow, by our tests."], "values": {"infrared_active_lines": 14, "strongest_line_cm-1": 447, "its_intensity_km_per_mol": 2553, "total_intensity_km_per_mol": 6546, "highest_polar_longitudinal_frequency_cm-1": 633, "lines": [{"frequency_cm-1": 61, "symmetry": "E′ (⊥ c)", "relative_intensity": 0, "raman_active": true, "kinetic_energy": "Sn 48%, Ba 46%"}, {"frequency_cm-1": 75, "symmetry": "A1″", "relative_intensity": null, "raman_active": false, "kinetic_energy": "Ba 78%, Sn 19%"}, {"frequency_cm-1": 87, "symmetry": "E″", "relative_intensity": null, "raman_active": true, "kinetic_energy": "Sn 87%"}, {"frequency_cm-1": 92, "symmetry": "A2″ (∥ c)", "relative_intensity": 2, "raman_active": false, "kinetic_energy": "Ba 49%, O 36%"}, {"frequency_cm-1": 94, "symmetry": "A2′", "relative_intensity": null, "raman_active": false, "kinetic_energy": "Sn 93%"}, {"frequency_cm-1": 99, "symmetry": "E′ (⊥ c)", "relative_intensity": 0, "raman_active": true, "kinetic_energy": "Sn 76%, Ba 22%"}, {"frequency_cm-1": 101, "symmetry": "E′ (⊥ c)", "relative_intensity": 1, "raman_active": true, "kinetic_energy": "Ba 66%, Sn 33%"}, {"frequency_cm-1": 111, "symmetry": "A1′", "relative_intensity": null, "raman_active": true, "kinetic_energy": "Sn 80%, O 20%"}, {"frequency_cm-1": 130, "symmetry": "E″", "relative_intensity": null, "raman_active": true, "kinetic_energy": "Sn 79%, O 21%"}, {"frequency_cm-1": 130, "symmetry": "E′ (⊥ c)", "relative_intensity": 1, "raman_active": true, "kinetic_energy": "Sn 52%, Ba 35%"}, {"frequency_cm-1": 133, "symmetry": "A2″ (∥ c)", "relative_intensity": 3, "raman_active": false, "kinetic_energy": "O 70%, Ba 26%"}, {"frequency_cm-1": 150, "symmetry": "A1″", "relative_intensity": null, "raman_active": false, "kinetic_energy": "Sn 62%, Ba 22%, O 17%"}, {"frequency_cm-1": 150, "symmetry": "E′ (⊥ c)", "relative_intensity": 5, "raman_active": true, "kinetic_energy": "Sn 87%"}, {"frequency_cm-1": 175, "symmetry": "A1′", "relative_intensity": null, "raman_active": true, "kinetic_energy": "Sn 98%"}, {"frequency_cm-1": 185, "symmetry": "A2′", "relative_intensity": null, "raman_active": false, "kinetic_energy": "Sn 99%"}, {"frequency_cm-1": 190, "symmetry": "E″", "relative_intensity": null, "raman_active": true, "kinetic_energy": "O 92%"}, {"frequency_cm-1": 216, "symmetry": "A1″", "relative_intensity": null, "raman_active": false, "kinetic_energy": "O 96%"}, {"frequency_cm-1": 261, "symmetry": "A2″ (∥ c)", "relative_intensity": 25, "raman_active": false, "kinetic_energy": "O 87%"}, {"frequency_cm-1": 269, "symmetry": "E′ (⊥ c)", "relative_intensity": 25, "raman_active": true, "kinetic_energy": "O 93%"}, {"frequency_cm-1": 332, "symmetry": "A2′", "relative_intensity": null, "raman_active": false, "kinetic_energy": "O 96%"}, {"frequency_cm-1": 336, "symmetry": "E″", "relative_intensity": null, "raman_active": true, "kinetic_energy": "O 79%, Sn 21%"}, {"frequency_cm-1": 374, "symmetry": "A1″", "relative_intensity": null, "raman_active": false, "kinetic_energy": "O 84%, Sn 16%"}, {"frequency_cm-1": 377, "symmetry": "E′ (⊥ c)", "relative_intensity": 13, "raman_active": true, "kinetic_energy": "O 80%, Sn 20%", "motion": "stretches Sn–O"}, {"frequency_cm-1": 380, "symmetry": "A1′", "relative_intensity": null, "raman_active": true, "kinetic_energy": "O 78%, Sn 22%"}, {"frequency_cm-1": 447, "symmetry": "E′ (⊥ c)", "relative_intensity": 100, "raman_active": true, "kinetic_energy": "O 93%", "motion": "stretches Sn–O"}, {"frequency_cm-1": 488, "symmetry": "E′ (⊥ c)", "relative_intensity": 0, "raman_active": true, "kinetic_energy": "O 96%", "motion": "stretches Sn–O"}, {"frequency_cm-1": 511, "symmetry": "A2″ (∥ c)", "relative_intensity": 76, "raman_active": false, "kinetic_energy": "O 95%", "motion": "stretches Sn–O"}, {"frequency_cm-1": 518, "symmetry": "E″", "relative_intensity": null, "raman_active": true, "kinetic_energy": "O 95%", "motion": "stretches Sn–O"}, {"frequency_cm-1": 629, "symmetry": "E′ (⊥ c)", "relative_intensity": 4, "raman_active": true, "kinetic_energy": "O 95%", "motion": "stretches Sn–O"}, {"frequency_cm-1": 629, "symmetry": "A2′", "relative_intensity": null, "raman_active": false, "kinetic_energy": "O 96%", "motion": "stretches Sn–O"}]}, "structure": {"cell": {"a": 7.706, "c": 6.069}, "sites": [["Ba", "2c", "1/3", "2/3", 0.25], ["Sn", "6h", 0.3464, 0.162, 0.25], ["O", "2d", "2/3", "1/3", 0.25], ["O", "6g", 0.3832, 0, 0]], "relaxed_in": "r²SCAN", "starting_structure": "a calculated one, made by putting other elements into a structure from the Materials Project or the Crystallography Open Database and relaxing it with the learned potential PET-OMat"}, "ground_state": {"method": "r²SCAN", "program": "dft", "energy_above_hull_meV_per_atom": 33, "magnetic_order": "none"}, "notes_on_the_results": {"notes": ["The Born charges, as means over directions and each element's atoms, are 2.82 for Ba, 2.58 for Sn and −2.64 for O. A line's dipole needn't follow from the mean Born charges, since their principal values run from −4.07 to −1.44 for O."]}, "run_times": {"this_property": ["r²SCAN DFPT Γ-point phonons, permittivity and Born charges with their ground state (16 atoms, 80 k-points, further k-points of its own for the field's response): 66 s on 16 vCPUs (AMD EPYC)."]}}